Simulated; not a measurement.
{"formula": "ZnS", "space_group": "P6_3mc", "property": "point defect", "of": {"defect": "S on Zn's site", "site": ["Zn", "2a", 0, 0, 0.2002]}, "method": {"name": "r²SCAN supercell at one k-point, searched from several starting structures in PBEsol, corrected for its size, and set against HSE06's band edges", "program": "VASP 6.6.1, with our DFT code for the band edges and the permittivity, and pydefect 0.10.1 for the correction", "known_error": "This sort of defect wasn't checked systematically, but donors' levels deeper than 0.1 eV were 0.4 eV from measured ones on average, and anion vacancies' 0.6 eV; formation energies were 0.5 eV off for Schottky and Frenkel pairs, nearly all in halides, and a like calculation of neutral oxygen vacancies was 0.8 eV off."}, "notes": ["Only the nearest neighbours are listed, so longer bonds may be left out.", "The remaining notes are on the crystal's structure and ground state.", "The gap in r²SCAN is typically 20 to 30% too narrow, by our tests."], "caution": "Some of these results are doubtful; see the notes after them.", "structure": {"cell": {"a": 3.811, "c": 31.137}, "sites": [["Zn", "2a", 0, 0, 0], ["Zn", "2a", 0, 0, 0.2002], ["Zn", "2b", "1/3", "2/3", 0.1001], ["Zn", "2b", "1/3", "2/3", 0.4001], ["Zn", "2b", "1/3", "2/3", 0.8001], ["S", "2a", 0, 0, 0.0749], ["S", "2a", 0, 0, 0.2751], ["S", "2b", "1/3", "2/3", 0.1752], ["S", "2b", "1/3", "2/3", 0.475], ["S", "2b", "1/3", "2/3", 0.8751]], "relaxed_in": "r²SCAN", "starting_structure": "a measured one from the Crystallography Open Database"}, "values": {"stable_charges": null, "transition_levels": null, "formation_energy_with_fermi_level_at_valence_band_top_eV": null, "formation_energy_with_fermi_level_in_mid_gap_eV": null}, "ground_state": {"method": "r²SCAN", "program": "our DFT code", "energy_above_hull_meV_per_atom": 0, "magnetic_order": "none"}, "notes_on_the_results": {"notes": ["Charges from +4 to −2 were calculated, in a supercell of 180 atoms whose images lie 11.4 Å apart. There, at one mean-value k-point, away from Γ, VASP relaxed 29 defect structures with PBEsol, and then, with r²SCAN, the best at each charge that the defect held. A relaxation stops, often at its first step in the second functional, once it is predicted to gain under 4 meV more in the first or 8 meV in the second, and that gain is counted. One that runs out of steps may have up to 50 meV left. The size correction (after Kumagai and Oba) uses a static permittivity of 8.5 to 8.6 by axis. Of three sites it is on the one that is lowest at a charge of +4, by 0.09 and 0.14 eV in PBEsol. Its other charges were started only there, and on another site its levels may differ. Of the five sites that Zn has, only three were calculated.", "The band edges are HSE06's, by our DFT code, 3.4 eV apart. Aligned by the mean electrostatic potential, HSE06's valence-band top lies 0.46 eV below r²SCAN's, and its conduction-band bottom 0.20 eV above r²SCAN's, whose gap is 2.72 eV with the supercell's settings. Unless it is said below, a deep level stays put while those edges move, so its depth changes by that edge's shift.", "The defect's levels aren't settled, since at a charge of −2 a run didn't finish or didn't settle.", "The study goes on without counting those runs of the defect, so none of the numbers below is settled. As the Fermi level rises through the gap, the defect's charge goes from +2 to +1, then 0, then −1, then −2. (+2/+1) lies 0.40 eV above the valence-band top and 2.98 eV below the conduction-band bottom. (+1/0) lies 0.89 eV above the valence-band top and 2.49 eV below the conduction-band bottom. (0/−1) lies 1.98 eV above the valence-band top and 1.41 eV below the conduction-band bottom. (−1/−2) lies 2.08 eV above the valence-band top and 1.31 eV below the conduction-band bottom.", "At a charge of +2, it has 2 S at 2.09 Å, where Zn had 4 S at 2.33 Å (of which 2 S are now 2.70 to 2.75 Å away), and lies 0.3 Å off the site. At a charge of +1, with one unpaired electron and 78% of the atoms' spin on three S, it has 2 S at 2.12 Å, where Zn had 4 S at 2.33 Å (of which 2 S are now 2.77 to 2.90 Å away), and lies 0.4 Å off the site. At a charge of 0, it has 3 S at 2.24 to 2.40 Å, where Zn had 4 S at 2.33 Å (of which 1 S is now 3.20 Å away), and lies 0.8 Å off the site. At a charge of −1, with one unpaired electron and 58% of the atoms' spin on one S, it has 2 S at 2.16 to 2.57 Å and 1 Zn at 2.62 Å, where Zn had 4 S at 2.33 Å (of which 2 S are now 2.92 to 3.31 Å away), and lies 1.3 Å off the site, and one S atom has moved 0.8 Å away from the defect's site. At a charge of −2, it has 2 S at 2.23 to 2.62 Å and 2 Zn at 2.35 to 2.48 Å, where Zn had 4 S at 2.33 Å (of which 2 S are now 3.34 to 3.45 Å away), and lies 1.7 Å off the site, and one S atom has moved 1.1 Å away from the defect's site.", "Formation energy, not settled: 2.36 eV with the Fermi level in mid-gap (1.07 eV at the valence-band top and −0.35 eV at the conduction-band bottom), under the conditions of growth that favour the defect most, with chemical potentials, counted from the elements at 0 K, of 0.00 eV for S and −1.96 eV for Zn, in equilibrium with elemental S. Under the conditions that favour it least, it costs 3.93 eV more. Where the energy is below zero, the defect would form until it had moved the Fermi level.", "At a charge of −1 the defect can capture a hole from the valence-band top, which frees 1.98 eV. Its luminescence isn't settled, since its levels aren't, so these numbers are only for information. The atoms then move, by 9.9 amu^½ Å in mass-weighted distance, and give 1.32 eV to phonons, so the emission peaks at 0.65 eV. Of that relaxation, 0.03 eV is the correction for the cell's size, mostly for the ions' polarisation beyond it. The motion and its forces are only those within the cell. By the forces that set off that motion, the phonons' mean energy is 13 meV, and so the Huang–Rhys factor is 101. That makes the band 0.31 eV wide at half its height in the cold, and 0.62 eV at 300 K. The two states' parabolas cross 0.08 eV up, which is the classical barrier to capture without light. Any error in HSE06's gap passes into these energies.", "At a charge of −2 at least one starting structure didn't settle, or rearranged the whole cell, and is left out.", "Another form of this crystal is 1 meV per atom lower, so this one may be unstable to a distortion that this supercell can't hold."]}, "run_times": {"this_property": ["Our DFT code, r²SCAN single point (20 atoms, 36 k-points): 9 s on 4 vCPUs (AMD EPYC).", "Our DFT code, HSE06 single point (20 atoms, 36 k-points): 36 s on 16 vCPUs (AMD EPYC).", "Our DFT code, r²SCAN single point with band energies (20 atoms, 64 k-points, bands at 4 k-points): 15 s on 4 vCPUs (AMD EPYC).", "Our DFT code, r²SCAN DFPT Γ-point phonons, permittivity and Born charges with their ground state (20 atoms, 49 k-points, further k-points of its own for the field's response): 92 s on 16 vCPUs (AMD EPYC).", "pydefect, finite-size charge corrections, 27 runs: 2 to 4 s each on 4 vCPUs, summing to 81 s.", "Its runs, timed or not, include those on the perfect crystal, and any on an element, but not those behind its hull of competing phases."]}}